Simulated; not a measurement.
{"formula": "Ba2CoO4", "space_group": "P2_1/c", "property": "altermagnetism and spin splitting", "method": {"name": "r²SCAN+U (U = 2.3 eV on Co)", "program": "dft", "known_error": "Its classing of a given order agreed with a second analysis for all 137 antiferromagnets in our tests, so it is as sure as the calculated order and structure."}, "notes": ["The remaining notes are on the crystal's structure and ground state.", "In our tests on oxides, the gap in r²SCAN with a U missed measured ones by 0.5 eV on average, and was about as often too wide as too narrow.", "r²SCAN+U can choose the wrong magnetic order, or give one to a crystal that really has none."], "values": {"is_altermagnet": false, "largest_spin_moment_within_a_sphere_μB": 2.94, "best_other_order_less_best_altermagnet_meV_per_magnetic_atom": -4.8}, "measured": ["Measured: ordered moment 2.69 μB (for Co, at 5 K, by neutron diffraction, on a single crystal).", "Measured: ordered moment 2.69 μB (monoclinic, single crystal, for Co, 5 K, single-crystal neutron diffraction)."], "structure": {"cell": {"a": 5.993, "b": 7.627, "c": 11.764, "beta": 117.89}, "sites": [["Ba", "4e", 0.0395, 0.0039, 0.3085], ["Ba", "4e", 0.3195, 0.1518, 0.0802], ["Co", "4e", 0.3369, 0.7233, 0.0813], ["O", "4e", 0.1382, 0.6729, 0.6379], ["O", "4e", 0.2348, 0.683, 0.4233], ["O", "4e", 0.2964, 0.0076, 0.5754], ["O", "4e", 0.3397, 0.2198, 0.821]], "relaxed_in": "r²SCAN+U (U = 2.3 eV on Co)", "starting_structure": "a calculated one from the Materials Project"}, "ground_state": {"method": "r²SCAN+U", "program": "dft", "energy_above_hull_meV_per_atom": 0, "magnetic_order": "antiferromagnetic"}, "notes_on_the_results": {"notes": ["In the calculated order, spins are parallel out to 4.75 Å, and opposed in all of the Co–Co pairs at 4.93 Å and in none at 5.18 Å. The real crystal's pattern can be another.", "It isn't an altermagnet, since a translation takes one spin's atoms to the other's, which makes the two spins' bands the same at every k-point. Of the orders that were searched, the best altermagnet lies 4.8 meV per Co higher. That compares the best order of each sort on the structure and k-points of the search's rougher runs, and so leaves out what each gains by relaxing."]}}